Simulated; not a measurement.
{"formula": "BiSbAs", "space_group": "C2/m", "property": "band gap", "method": {"name": "HSE06, without phonons or spin–orbit coupling, but for the values that name the coupling", "program": "dft", "known_error": "In our tests HSE06 closed several narrow gaps, of up to 0.3 eV, and an optical one of 0.75 eV. A zero can also be false where the real crystal has a lower symmetry."}, "structure": {"cell": {"a": 18.969, "b": 4.214, "c": 4.475, "beta": 96.88}, "sites": [["Bi", "4i", 0.0813, 0, 0.0649], ["Sb", "4i", 0.2594, 0, 0.285], ["As", "4i", 0.402, 0, 0.3415]], "relaxed_in": "r²SCAN+rVV10", "starting_structure": "a calculated one from the Alexandria database"}, "values": {"band_gap_eV": 0.0, "band_gap_with_spin_orbit_eV": 0.0}, "ground_state": {"method": "r²SCAN+rVV10", "program": "dft", "energy_above_hull_meV_per_atom": 37, "band_gap_eV": 0.0, "band_gap_with_spin_orbit_eV": 0.0, "magnetic_order": "none"}, "notes_on_the_results": {"notes": ["The valence and conduction bands overlap, by at least 0.43 eV.", "When HSE06 is made self-consistent with spin–orbit coupling, any gap is still under 0.05 eV.", "The remaining notes are on the crystal's structure and ground state.", "Spin–orbit coupling takes the ground state's density of states at the Fermi level from 0.11 to 0.08 per eV per atom."]}, "run_times": {"this_property": ["HSE06 single point with band energies (6 atoms, 100 k-points, bands at 11 k-points): 14 s on 16 vCPUs (AMD EPYC).", "HSE06+SOC single point with band energies (6 atoms, 100 k-points, bands at 4 k-points): 3.4 min on 16 vCPUs (Intel Xeon).", "Together these used 59 vCPU-minutes."]}}